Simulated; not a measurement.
{"formula": "TiMoIr6", "space_group": "P-6m2", "property": "electric field gradients and quadrupole couplings", "method": {"name": "r²SCAN", "program": "dft", "known_error": "These runs use's own PAW data, which differ from the ground state's."}, "notes": ["The gradients are for atoms at rest. Vzz is the tensor's principal value of largest size. A coupling is the size of eQVzz/h, for the isotope's tabulated quadrupole moment Q (Stone, IAEA, INDC(NDS)-0833, 2021). A site's number counts its element's sites in the structure's order.", "Spin–orbit coupling is left out, which can move the gradients at and beside Ir. In our tests it moved some heavy elements' by next to nothing, and Bi's in Bi₂Se₃ by over half."], "caution": "Some of these results are doubtful; see the notes after them.", "structure": {"cell": {"a": 5.486, "c": 4.397}, "sites": [["Ti", "1a", 0, 0, 0], ["Mo", "1d", "1/3", "2/3", 0.5], ["Ir", "3j", 0.5, 0.5, 0], ["Ir", "3k", 0.831, 0.169, 0.5]], "relaxed_in": "r²SCAN", "starting_structure": "a guess, made by putting other elements into another crystal's structure, and relaxing or resizing it with learned potentials"}, "values": {"sites": {"Ti": {"Vzz_1e21_V_per_m2": -1.42, "asymmetry": 0.0, "isotope": "49Ti", "quadrupole_coupling_size_MHz": 8.51, "highest_NQR_line_MHz": 1.82}, "Mo": {"Vzz_1e21_V_per_m2": -2.79, "asymmetry": 0.0, "isotope": "95Mo", "quadrupole_coupling_size_MHz": 1.48, "highest_NQR_line_MHz": 0.445}, "Ir1": {"Vzz_1e21_V_per_m2": -8.28, "asymmetry": 0.15, "Vzz_axis": "along c", "isotope": "191Ir", "quadrupole_coupling_size_MHz": 163, "highest_NQR_line_MHz": 82.1}, "Ir2": {"Vzz_1e21_V_per_m2": 9.25, "asymmetry": 0.95, "Vzz_axis": "at right angles to c (towards a neighbouring Mo)", "isotope": "191Ir", "quadrupole_coupling_size_MHz": 182, "highest_NQR_line_MHz": 104}}}, "ground_state": {"method": "r²SCAN", "program": "dft", "energy_above_hull_meV_per_atom": 0, "magnetic_order": "none"}, "notes_on_the_results": {"notes": ["By Löwdin's projections in the DFT code, Ir1's d orbitals hold 7.87 electrons, and dxy + dx²−y² − (dxz + dyz)/2 − dz² is +0.06, with z along the axis of Vzz; Ir2's d orbitals hold 7.88 electrons, and dxy + dx²−y² − (dxz + dyz)/2 − dz² is +0.08, with z along the axis of Vzz. These counts move charge from anions to cations, so they compare only between sites with like neighbours, and to about 0.03 electron. A positive imbalance makes Vzz more positive, but uneven p orbitals, which aren't counted, often outweigh it.", "The gradient at Ir1 and Ir2 is less sure than the known error says.", "At Ti and Mo, a coarser mesh of k-points may change the gradient by up to a quarter, or by 0.04 × 10²¹ V/m² where it is small.", "Where the asymmetry is near 1, Vzz's sign and axis say little."]}, "run_times": {"this_property": ["r²SCAN single point with electric field gradients (8 atoms, 4,275 k-points): 2.4 min on 4 vCPUs (Intel Xeon).", "r²SCAN single point with electric field gradients on a coarser k-mesh as a check (8 atoms, 2,160 k-points): 98 s on 4 vCPUs (Intel Xeon).", "r²SCAN single point (8 atoms, 891 k-points): 26 s on 4 vCPUs (AMD EPYC).", "Together these used 18 vCPU-minutes."]}}